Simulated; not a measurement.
{"formula": "Tl3GdBr6", "space_group": "P2_1/c", "property": "relaxed structure and formation energy", "method": {"name": "r²SCAN+rVV10", "program": "our DFT code"}, "notes": ["A learned potential took the relaxation's first steps, and DFT finished it. No distortion of lower symmetry was looked for, except any that an order of spins or orbitals brings, so the crystal may be unstable against one.", "The values with spin–orbit coupling rest on a further run, with no atom moved and the spins started along c. All the others leave it out. In our tests on six compounds, our DFT code and VASP differed by 0.01 eV per atom on average in the coupling's effect on the formation energy.", "The hull is built from a list of measured and predicted phases of these elements, in the same method. Most of those were relaxed by a learned potential and then loosely by DFT, which in a few left the potential's cell as it was.", "Without spin–orbit coupling, which lowers free atoms of Tl, Pb, Bi and Po, the cohesive energy is too high.", "A label such as Tl1 counts that element's sites, in the structure's order.", "Our list of phases has no other structure of this formula, so none was compared.", "Without spin–orbit coupling, the gap in r²SCAN+rVV10 of a halide of Tl or Pb is typically about 10% too narrow.", "With spin–orbit coupling a gap in r²SCAN+rVV10 is usually too narrow, so it needn't be nearer the real one than the gap without.", "r²SCAN+rVV10 can choose the wrong magnetic order, or give one to a crystal that really has none."], "caution": "Some of these results are doubtful; see the notes after them.", "structure": {"cell": {"a": 7.42, "b": 8.597, "c": 12.618, "beta": 120.27}, "sites": [["Tl", "2a", 0, 0, 0], ["Tl", "4e", 0.1935, 0.0995, 0.7428], ["Gd", "2d", 0.5, 0, 0.5], ["Br", "4e", 0.1321, 0.1587, 0.4503], ["Br", "4e", 0.2812, 0.7155, 0.4236], ["Br", "4e", 0.4184, 0.0626, 0.2606]], "relaxed_in": "r²SCAN+rVV10", "before_relaxation": {"source": "a guess, made by putting other elements into another crystal's structure, and relaxing or resizing it with learned potentials", "space_group": "P2_1/c", "cell": {"a": 7.684, "b": 8.569, "c": 13.167, "beta": 121.95}, "sites": [["Tl", "2a", 0, 0, 0], ["Tl", "4e", 0.2024, 0.0837, 0.7395], ["Gd", "2d", 0.5, 0, 0.5], ["Br", "4e", 0.1454, 0.1661, 0.4507], ["Br", "4e", 0.2647, 0.723, 0.4221], ["Br", "4e", 0.408, 0.0599, 0.2653]]}}, "values": {"formation_energy_eV_per_atom": -1.418, "energy_above_hull_meV_per_atom": 35, "cohesive_energy_eV_per_atom": 3.44, "band_gap_eV": 2.95, "gap_is_direct": false, "least_direct_gap_eV": 3.02, "density_g_per_cm3": 5.97, "volume_Å3_per_atom": 34.76, "magnetic_order": "ferromagnetic", "kind_of_order_is_decided_in_this_method": false, "net_moment_μB_per_formula_unit": 7.0, "formation_energy_with_spin_orbit_eV_per_atom": -1.364, "band_gap_with_spin_orbit_eV": 2.74, "dimensions_of_bonding": 3, "is_polar": false, "nearest_neighbours_Å": {"Gd–Br": 2.82, "Tl–Br": 3.22}, "neighbours": {"Tl1": "6 Br (2 at 3.23, 2 at 3.25 and 2 at 3.28 Å) [TlBr₆ octahedron, angles 79 to 101°]", "Tl2": "7 Br at 3.22 to 3.55 Å [1 more Br at 4.17 Å]", "Gd": "6 Br (4 at 2.82 and 2 at 2.83 Å) [GdBr₆ octahedron]", "Br1": "1 Gd at 2.83 Å and 4 Tl at 3.25 to 3.55 Å", "Br2": "1 Gd at 2.82 Å and 3 Tl (1 at 3.28, 1 at 3.39 and 1 at 3.45 Å)", "Br3": "1 Gd at 2.82 Å and 3 Tl (1 at 3.22, 1 at 3.23 and 1 at 3.30 Å)"}, "lowest_mixture_of_other_formulas": [{"formula": "Tl2GdBr5", "space_group": "Pnma", "share_of_atoms": 0.8, "formation_energy_eV_per_atom": -1.578, "structure_is_by_analogy": true}, {"formula": "TlBr", "space_group": "Pm-3m", "share_of_atoms": 0.2, "formation_energy_eV_per_atom": -0.954, "structure_is_from": "the Materials Project"}], "energy_above_that_mixture_meV_per_atom": 35}, "notes_on_the_results": {"notes": ["Through its 6 Br, Tl1 shares faces with 2 Tl, edges with 2 Tl, and corners with 4 Tl (Tl–Br–Tl 109 to 125°) and 6 Gd. Through its 7 Br, Tl2 shares a face with 1 Tl, edges with 4 Tl and 3 Gd, and corners with 6 Tl and 1 Gd. Through its 6 Br, Gd shares edges with 6 Tl, and corners with 8 Tl.", "The formation energy is relative to hcp Tl, ferromagnetic hcp Gd and solid Br₂.", "The magnetic order is undecided, since the lowest states are too close to rank with confidence. The spins lie 7.4 Å or more apart and hardly couple, so they would be paramagnetic at all but the lowest temperatures.", "The band gap runs from the top of the valence bands at the zone-boundary point k = (0, 0.5, 0.5) in the majority spin to the bottom of the conduction bands at Γ in the other. The least direct gap within one spin lies at the zone-boundary point k = (0, 0.5, 0.5). Here k is in the reciprocal axes of the conventional cell."], "on_the_method": {"known_error": "On compounds with a large volume per atom in our tests, it missed measured formation enthalpies by 0.06 eV per atom and volumes by 1.7% on average. Its competing phases and elements may have used any of our builds. Put on one zero, their energies agreed within 0.13 meV per atom in nine of ten, but about one magnetic run in fifty ended in another state."}}, "run_times": {"relaxation_and_ground_state": ["The learned potential PET-OMat, first guess at the structure, which DFT may not use (20 atoms): 11 s on 4 vCPUs (Intel Xeon).", "Our DFT code, r²SCAN+rVV10 single point, 10 runs (spin-polarised): from 6 s (20 atoms, 12 k-points, light settings) to 17 s (40 atoms, 8 k-points, light settings) on 16 vCPUs, summing to 1.9 min.", "Our DFT code, r²SCAN+rVV10 relaxation, 4 runs (20 atoms, spin-polarised): from 16 s (12 k-points, 2 steps) to 45 s (60 k-points, 2 steps) on 16 vCPUs (Intel Xeon), summing to 2.0 min.", "Our DFT code, r²SCAN+rVV10 single point with band energies, 3 runs (20 atoms, spin-polarised): from 12 s (12 k-points, bands at 12 k-points) to 66 s (60 k-points, bands at 46 k-points) on 16 vCPUs, summing to 91 s.", "Our DFT code, r²SCAN+rVV10+SOC single point with band energies, 2 runs (20 atoms, 12 k-points): 19 s (bands at 12 k-points) and 41 s (with a search for the band edges over many further k-points) on 16 vCPUs.", "Together these used 1.7 vCPU-hours."]}}